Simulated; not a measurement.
{"formula": "Sr2Rh7P6", "space_group": "P-42_1m", "property": "orbital make-up of the electronic states", "method": {"name": "r²SCAN, with Löwdin's projections of the states", "program": "our DFT code", "known_error": "In our tests on 61 crystals, our DFT code and VASP agreed within 0.05 eV on a centre and 1 point on a share nine times in ten, but another choice of orbitals often changes a share by 10 to 60% of itself, and typically moves a centre by 0.1 eV, or by 0.3 for an early metal's d and 0.7 for a metal's p."}, "notes": ["Our DFT code projects the states on free atoms' orbitals, made orthogonal by Löwdin's method, and our own script averages over energy, so counts and shares are approximate.", "A shell's centre is the mean energy of the middle 80% of its filled states, over all its element's atoms, and its marks are the means around their 10% and 90% points. Its count includes its share of the bonds, so a formally empty shell has one too.", "Energies are from the Fermi level, and states are counted down to −12 eV, or −17 for P 3p. A shell may have gaps between its marks, so its centre is a mean and needn't be a level. Weight in a distant band can pull a mark far out, and the centre too.", "Densities of states are of both spins, and are converged to about 5%, except beside narrow peaks and in dips. Those at the Fermi level are averaged over about 0.1 eV, so beside a steep edge they take in its tail.", "The rest of the states lies in shells that aren't named, such as most elements' outer s, or in no orbital, as between the atoms. Most metals' empty p shells aren't projected on, so their neighbours' counts and shares take in part of that weight.", "The empty d shell of Sr is projected on for the shares, and not for the counts.", "The d shell of Sr is wide enough to take in part of the neighbours' states, so its weight at the Fermi level can be too high."], "values": {"filled_shells": {"Rh 4d": {"electrons_per_atom": 8.4, "centre_eV": -3.28, "lower_mark_eV": -6.0, "upper_mark_eV": -1.2}, "P 3p": {"electrons_per_atom": 3.5, "centre_eV": -4.76, "lower_mark_eV": -6.7, "upper_mark_eV": -1.3}}, "states_at_the_fermi_level_per_eV_per_atom": 0.47, "mean_states_per_eV_per_atom_in_ranges_from_the_fermi_level": {"−1.5 to 0 eV": 0.55, "−0.3 to 0 eV": 0.4, "0 to 0.3 eV": 0.36, "0 to 1.5 eV": 0.39}, "shares_at_the_fermi_level_percent": {"Rh 4d": 58, "P 3p": 24, "Sr 4d": 8, "the rest": 10}, "states_at_the_fermi_level_per_eV_per_atom_of_its_element": {"Sr 4d": 0.29, "Rh 4d": 0.58, "P 3p": 0.28}}, "structure": {"cell": {"a": 11.116, "c": 4.107}, "sites": [["Sr", "4e", 0.161, 0.661, 0.2495], ["Rh", "2a", 0, 0, 0], ["Rh", "4e", 0.3469, 0.8469, 0.7384], ["Rh", "8f", 0.0374, 0.2233, 0.7526], ["P", "4e", 0.4272, 0.9272, 0.236], ["P", "8f", 0.1113, 0.1422, 0.2735]], "relaxed_in": "r²SCAN", "starting_structure": "a measured one from the Crystallography Open Database"}, "ground_state": {"method": "r²SCAN", "program": "our DFT code", "energy_above_hull_meV_per_atom": 7, "magnetic_order": "none"}, "notes_on_the_results": {"notes": ["Within 1.5 eV of the Fermi level the density of states, per eV and atom and averaged over about 0.1 eV, is highest (0.85) at −1.15 eV. Within 1.5 eV of the Fermi level it is lowest (0.29) at +0.25 eV."]}, "run_times": {"this_property": ["Our DFT code, r²SCAN single point with density of states, 2 runs (30 atoms, 144 k-points, 576-point k-mesh for the density of states): 3.2 to 3.5 min each on 16 vCPUs (AMD EPYC).", "Of these, the runs added for the analysis of the shells (methods run: r²SCAN) used 51 vCPU-minutes.", "Of these, the runs added for the analysis of the Fermi level (methods run: r²SCAN) used 55 vCPU-minutes.", "A calculation may also rest on runs that weren't added for it."]}}